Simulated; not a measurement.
{"formula": "PdSe2O5", "space_group": "C2/c", "property": "point defect", "of": {"defect": "interstitial Cu"}, "method": {"name": "r²SCAN+rVV10 supercell at one k-point, searched from several starting structures in PBEsol, relaxed in VASP, given its energies by single points in our DFT code, corrected for its size, and set against HSE06's band edges", "program": "VASP 6.6.1 for the supercells' structures, with our DFT code for their energies, our DFT code for the band edges and the permittivity, and pydefect 0.10.1 for the correction", "known_error": "Twenty-nine levels of Ti to Cu, nearly all in tetrahedral semiconductors, were 0.2 eV from measured ones on average, but both in gaps of over 3.5 eV were 0.8 too high; formation energies were 0.5 eV off for Schottky and Frenkel pairs, nearly all in halides, and a like calculation of neutral oxygen vacancies was 0.8 eV off. All those tests but the oxygen vacancies' had VASP's energies for the supercells, and not our DFT code's. The cells weren't relaxed again in our DFT code, which would usually change the energies only slightly. A capture's relaxation and emission peak are more sensitive to that."}, "notes": ["Charges from +3 to −1 were calculated, in a supercell of 80 atoms whose images lie 10.4 Å apart. There, at one mean-value k-point, away from Γ, VASP relaxed ten defect structures with PBEsol, and then, with r²SCAN+rVV10, the best at each charge that the defect held. A relaxation stops, often at its first step in the second functional, once it is predicted to gain under 4 meV more in the first or 8 meV in the second, and that gain is counted. One that runs out of steps may have up to 50 meV left. The size correction (after Kumagai and Oba) uses a static permittivity of 5.7 to 8.3 by axis.", "Where Cu has a partly filled d or f shell, its levels are less sure, since r²SCAN misplaces such a shell.", "Only its likeliest places were calculated, so a lower one may have been missed. Only the nearest neighbours are listed, so longer bonds may be left out. In such a compound of Pd, HSE06's gap may be too wide as well as too narrow, and the levels' depths err with it. The edges' error also passes into the formation energies of charged states, and of those with a shallow or localised carrier.", "The remaining notes are on the crystal's structure and ground state.", "In our tests on compounds of Rh, Ir, Pd, Pt or Au with oxygen or a halogen, the gap in r²SCAN+rVV10 was typically 30 to 50% narrower than HSE06's, which may itself be too wide."], "caution": "Some of these results are doubtful; see the notes after them.", "structure": {"cell": {"a": 12.172, "b": 5.598, "c": 7.065, "beta": 107.59}, "sites": [["Pd", "4a", 0, 0, 0], ["Se", "8f", 0.1397, 0.4115, 0.3208], ["O", "4e", 0, 0.5509, 0.25], ["O", "8f", 0.1296, 0.2299, 0.1266], ["O", "8f", 0.1292, 0.2314, 0.5076]], "relaxed_in": "r²SCAN+rVV10", "starting_structure": "a measured one from the Crystallography Open Database"}, "values": {"host_band_gap_eV": 2.85, "stable_charges": [1, 0], "further_charges_may_be_stable": true, "transition_levels": [{"charges": "+1/0", "above_valence_band_eV": 2.0, "below_conduction_band_eV": 0.85, "kind": "electron localised at the defect"}], "formation_energy_with_fermi_level_at_valence_band_top_eV": {"+1": 0.57, "0": 2.58}, "formation_energy_with_fermi_level_in_mid_gap_eV": 2.0, "growth_for_these_energies": {"chemical_potentials_from_elements_at_0_K_eV": {"Cu": -1.05}, "in_equilibrium_with": ["solid SeO₂ from the Materials Project", "solid PdSe from the Materials Project", "solid CuSe₂O₅ from the Materials Project"]}, "unpaired_electrons": {"+1": 0, "0": 1}, "capture_of_a_carrier": {"charge_before": 0, "captures": "hole", "zero_phonon_line_eV": 2.0, "relaxation_energy_eV": 0.57, "mean_phonon_energy_meV": 60, "huang_rhys_factor": 9.5, "classical_barrier_to_nonradiative_capture_eV": 0.91, "emission_peak_if_radiative_eV": 1.44, "emission_width_at_300_K_eV": 0.48}}, "ground_state": {"method": "r²SCAN+rVV10", "program": "our DFT code", "energy_above_hull_meV_per_atom": 0, "magnetic_order": "none"}, "notes_on_the_results": {"notes": ["Aligned by the mean electrostatic potential, HSE06's valence-band top lies 0.97 eV below r²SCAN+rVV10's, and its conduction-band bottom 0.70 eV above r²SCAN+rVV10's, whose gap is 1.19 eV with the supercell's settings. Unless it is said below, a deep level stays put while those edges move, so its depth changes by that edge's shift.", "The formation energies and levels are from single points in our DFT code with r²SCAN+rVV10, at the same k-point, on the structures that VASP relaxed: the perfect cell's and the defect's at charges of +1, 0 and −1, and also as the trapped electron distorts it. The elements' energies are our DFT code's too, as the chemical potentials are. The structures, the spins, the orbitals that decide which states count and the relaxation that follows a capture are VASP's. So are r²SCAN's own gap and band edges above, and the energy by which the perfect crystal traps a carrier, which therefore compares only roughly with the energies here.", "At the level (+1/0) the electron is localised on a single Pd (one with 4 O neighbours). Its energy is taken from the orbital that it fills, in the distorted cell with that orbital empty, since r²SCAN would spread it out, and moves with the conduction-band bottom from r²SCAN to HSE06. It isn't known whether the defect can turn negative, since no starting structure put a second electron into the first one's distortion.", "At a charge of +1, it has 2 O at 1.89 Å. At a charge of 0 the defect has the localised electron. 58% of its orbital is on one Pd, with 6% on one O nearby. The Pd's 4 bonds to O, of 2.02 to 2.06 Å, lengthen by 0.13 Å.", "By these energies the crystal can't form from O₂ at 1000 K and 1 bar (−1.10 eV for O), so the growth that needs the least of that gas is taken, whether or not it is the best. From its element at 0 K, whatever else that would form, it costs 1.05 eV less.", "At a charge of 0 the defect can capture a hole from the valence-band top, which frees 2.00 eV. The atoms then move, by 2.2 amu^½ Å in mass-weighted distance, and give 0.57 eV to phonons, so the emission peaks at 1.44 eV. Of that relaxation, 0.14 eV is the correction for the cell's size, mostly for the ions' polarisation beyond it. The motion and its forces are only those within the cell. By the forces that set off that motion, the phonons' mean energy is 60 meV, and so the Huang–Rhys factor is 9.5. That makes the band 0.43 eV wide at half its height in the cold, and 0.48 eV at 300 K. The two states' parabolas cross 0.91 eV up, which is the classical barrier to capture without light. Any error in HSE06's gap passes into these energies. Stiff modes rule the phonons' mean energy, so the Huang–Rhys factor is a lower bound. This isn't the light of a transition within Cu's own d or f shells, which wasn't calculated. In our tests in GaN, this method's emission peaks were 0.15 to 0.9 eV too low.", "By this method an electron also traps itself in the perfect crystal, by perhaps 0.21 eV, so no more than the rest of its depth binds it to the defect."]}, "run_times": {"this_property": ["Our DFT code, r²SCAN single point, 2 runs (16 atoms): 14 s (48 k-points) and 14 s (200 k-points) on 4 vCPUs.", "Our DFT code, r²SCAN single point with band energies (16 atoms, 48 k-points, bands at 88 k-points): 10 s on 16 vCPUs (AMD EPYC).", "Our DFT code, r²SCAN single point with band energies, 2 runs (16 atoms): 13 s (48 k-points, bands at 26 k-points) and 14 s (108 k-points, bands at 4 k-points) on 4 vCPUs.", "Our DFT code, HSE06 single point with band energies (16 atoms, 75 k-points, bands at 2 k-points): 1.8 min on 16 vCPUs (AMD EPYC).", "Our DFT code, r²SCAN DFPT Γ-point phonons, permittivity and Born charges with their ground state (16 atoms, 120 k-points, further k-points of its own for the field's response): 1.9 min on 16 vCPUs (AMD EPYC).", "pydefect, finite-size charge corrections, 16 runs: 2 to 3 s each on 4 vCPUs (AMD EPYC), summing to 45 s.", "Our DFT code, r²SCAN+rVV10 single point, 5 runs (1 k-point): from 27 s (80 atoms) to 2.4 min (81 atoms, spin-polarised) on 4 vCPUs (Intel Xeon), summing to 6.9 min.", "Our DFT code, r²SCAN+rVV10 single point with band energies, 2 runs (16 atoms, 108 k-points): 15 s (bands at 4 k-points) and 42 s (bands at 15 k-points) on 4 vCPUs (Intel Xeon).", "Its runs, timed or not, include those on the perfect crystal, and any on an element, but not those behind its hull of competing phases."]}}